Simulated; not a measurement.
{"material": "Sc(0001) on V₂C(110) (ζ-Fe₂N structure)", "family": "metal films on conducting carbides and nitrides", "design": {"metal": "Sc(0001)", "substrate": "V2C(110)"}, "interface": "Sc(0001) on V₂C(110) (ζ-Fe₂N structure)", "metal_structure": "hcp", "model": "A clean film on a clean face, at 0 K. It is strained to a common cell with at least six of its atoms to a layer, and never to a smaller one or a multiple of that, even where the two lattices match, so it usually meets the face at many different sites. The work of adhesion is the work to part them, or twice the metal's surface energy if that is less. The contact angle follows from it by the Young–Dupré equation.", "method": "r²SCAN+rVV10 with PAW at 450 eV, in the DFT code. The learned potential PET-MAD searched for the face's reconstruction and the film's placing, and DFT relaxed the lowest that it found, with the ceramic's lower half held and the film's outer layers rigid. There is no dipole correction. Each material's crystal and surface energy, and an insulator's band edges, were calculated once beforehand, and aren't among this design's timed runs.", "check_against_measurements": {"summary": "The work of adhesion was compared with published wetting, mostly read at second hand (Samsonov 1980, Xiao 1996, Nicholas 1998, Frage 2002, and others). Nearly all is of liquid drops, whose works were divided by 0.78, the median ratio of the liquids' measured tensions to the calculated surface energies. Only six pairs on these crystals were scored, too few for a verdict. Changes between Ag, Cu, Co and Ni on TiN were 0.89 J/m² off, against 1.68 for predicting none. The one change of substrate was 2.7 J/m² off, against a single doubtful angle for Co on ZrN, so the least change is supported only for a change of metal. On TiN and TiC, Ag, Cu, Co and Sn came out 0.5 to 1.2 J/m² too high. Pairs that reacted in the laboratory or were disputed were left out, though some are allowed here, such as Co on TiC. The angle was not scored, and the height is unchecked. Those six are all on the rock salt structure. Two that were found later, Cu on Mo₂C and Ag on Ti₂SnC, were missed by 0.1 and 0.2 J/m². The second was calculated to wet fully, so its value is just twice silver's surface energy. The other structures are unchecked, as are films of Sb, Bi and compounds.", "properties": {"work of adhesion": {"bar": "missed, with an error in a change of 1.30 J/m² where at most 0.45 was allowed, on 4 independent changes where 8 were needed", "least_change_taken_as_resolved": "1.5 J/m²"}}}, "caution": "Some of these results are doubtful; see the notes after them.", "work_of_adhesion_J_per_m2": 3.0, "work_to_part_J_per_m2": 3.69, "work_to_part_before_sides_relax_J_per_m2": 4.52, "work_to_part_by_PET_MAD_J_per_m2": 3.23, "given_back_as_sides_relax_J_per_m2": {"film": 0.65, "ceramic": 0.19}, "contact_angle_degrees": 0, "metal_surface_energy_J_per_m2": 1.5, "ceramic_surface_energy_mean_of_both_faces_J_per_m2": 3.64, "first_layer_above_highest_ceramic_atom_angstrom": 1.72, "first_layer_to_nearest_ceramic_atom": {"Sc–V": {"least_angstrom": 2.53, "mean_angstrom": 2.76, "film_atoms": 11, "film_atoms_near_the_least": 10, "near_means_within_angstrom": 0.35}, "Sc–C": {"least_angstrom": 2.26, "mean_angstrom": 2.96, "film_atoms": 11, "film_atoms_near_the_least": 6, "near_means_within_angstrom": 0.35}}, "in_the_top_angstrom_of_a_cell_of_the_bare_face": "4 V and 2 C", "area_angstrom2": 109.2, "film_principal_strains": [0.0381, 0.0021], "angle_as_laid_between_film_shortest_in_plane_bond_and_face_shortest_repeat_degrees": 22.6, "k_mesh": [3, 2, 1], "crystals": ["V₂C is indexed in Pbcn, with a = 4.503 Å, b = 5.727 Å, c = 4.994 Å, as DFT relaxed it. It started from the Crystallography Open Database's entry 1533881, which PET-MAD relaxed first."], "structure_relaxed_by_PET_MAD": {"cell_angstrom": [[-7.286, 4.994, 0.0], [-7.286, -9.988, 0.0], [0.0, 0.0, 30.173]], "elements": ["V", "V", "V", "V", "V", "V", "V", "V", "V", "V", "V", "V", "C", "C", "C", "C", "C", "C", "C", "C", "C", "C", "C", "C", "V", "V", "V", "V", "V", "V", "V", "V", "V", "V", "V", "V", "V", "V", "V", "V", "V", "V", "V", "V", "V", "V", "V", "V", "C", "C", "C", "C", "C", "C", "C", "C", "C", "C", "C", "C", "V", "V", "V", "V", "V", "V", "V", "V", "V", "V", "V", "V", "V", "V", "V", "V", "V", "V", "V", "V", "V", "V", "V", "V", "C", "C", "C", "C", "C", "C", "C", "C", "C", "C", "C", "C", "V", "V", "V", "V", "V", "V", "V", "V", "V", "V", "V", "V", "Sc", "Sc", "Sc", "Sc", "Sc", "Sc", "Sc", "Sc", "Sc", "Sc", "Sc", "Sc", "Sc", "Sc", "Sc", "Sc", "Sc", "Sc", "Sc", "Sc", "Sc", "Sc", "Sc", "Sc", "Sc", "Sc", "Sc", "Sc", "Sc", "Sc", "Sc", "Sc", "Sc", "Sc", "Sc", "Sc", "Sc", "Sc", "Sc", "Sc", "Sc", "Sc", "Sc", "Sc"], "positions_angstrom": [[-10.632, -2.856, 5.5], [-3.346, 2.138, 5.5], [-3.346, -2.856, 5.5], [-14.273, -4.635, 5.5], [-6.988, 0.359, 5.5], [-6.988, -4.635, 5.5], [-4.463, -5.456, 6.363], [-11.749, -5.456, 6.363], [-4.463, -0.462, 6.363], [-8.106, -2.035, 6.362], [-8.106, -7.03, 6.362], [-8.106, 2.958, 6.362], [-6.268, -6.311, 5.989], [-6.268, 3.677, 5.989], [-6.268, -1.317, 5.989], [-9.911, -1.181, 5.989], [-9.911, -6.175, 5.989], [-2.626, -1.181, 5.989], [-7.427, -3.745, 7.144], [-7.427, -8.739, 7.144], [-7.427, 1.249, 7.144], [-11.07, -3.746, 7.144], [-3.784, 1.248, 7.144], [-3.784, -3.746, 7.144], [-9.254, -4.608, 7.074], [-1.968, 0.386, 7.074], [-9.254, 0.386, 7.074], [-12.897, -2.884, 7.074], [-5.611, 2.11, 7.074], [-5.611, -2.884, 7.074], [-10.301, -2.076, 7.968], [-10.301, -7.07, 7.968], [-3.015, -2.076, 7.968], [-6.658, -5.416, 7.967], [-13.944, -5.416, 7.967], [-6.658, -0.422, 7.967], [-7.798, -2.879, 8.883], [-7.798, -7.873, 8.883], [-7.798, 2.115, 8.883], [-11.441, -4.612, 8.883], [-4.155, 0.382, 8.883], [-4.155, -4.612, 8.883], [-8.856, -0.379, 9.702], [-8.856, -5.373, 9.702], [-1.57, -0.379, 9.702], [-5.213, -7.112, 9.702], [-5.213, 2.876, 9.702], [-5.213, -2.118, 9.702], [-7.048, -6.242, 9.756], [-7.048, 3.746, 9.756], [-7.048, -1.248, 9.756], [-10.691, -1.248, 9.756], [-10.691, -6.242, 9.756], [-3.406, -1.248, 9.756], [-8.207, -3.749, 10.662], [-8.197, -8.742, 10.659], [-8.199, 1.236, 10.651], [-11.841, -3.742, 10.667], [-4.555, 1.259, 10.661], [-4.562, -3.742, 10.648], [-13.665, -4.61, 10.68], [-6.381, 0.375, 10.696], [-6.395, -4.616, 10.691], [-10.034, -2.873, 10.694], [-10.024, -7.869, 10.699], [-2.738, -2.877, 10.675], [-11.094, -0.37, 11.537], [-11.076, -5.38, 11.545], [-3.799, -0.374, 11.51], [-7.466, -2.107, 11.537], [-7.446, -7.109, 11.547], [-7.41, 2.855, 11.508], [-12.288, -2.85, 12.436], [-4.973, 2.103, 12.455], [-5.023, -2.87, 12.4], [-8.661, -4.624, 12.434], [-1.314, 0.363, 12.437], [-8.682, 0.407, 12.428], [-6.08, -5.342, 13.385], [-13.292, -5.352, 13.336], [-6.064, -0.365, 13.353], [-9.734, -2.103, 13.371], [-9.684, -7.151, 13.48], [-2.389, -2.106, 13.275], [-11.542, -1.19, 13.309], [-11.495, -6.247, 13.322], [-4.232, -1.251, 13.229], [-7.918, -1.208, 13.292], [-7.886, -6.269, 13.311], [-7.821, 3.689, 13.233], [-12.645, -3.71, 14.273], [-5.359, 1.222, 14.304], [-5.454, -3.669, 14.25], [-9.045, -3.738, 14.264], [-8.959, -8.842, 14.297], [-9.097, 1.304, 14.282], [-10.847, -4.599, 14.266], [-3.508, 0.364, 14.166], [-3.646, -4.513, 14.262], [-7.201, -7.893, 14.282], [-7.222, 2.043, 14.266], [-7.263, -2.846, 14.177], [-8.437, -0.355, 14.98], [-8.259, -5.362, 14.998], [-0.731, -0.486, 14.961], [-11.965, -2.035, 15.01], [-4.715, 2.896, 15.035], [-4.737, -1.993, 14.917], [-2.374, -2.629, 16.291], [-5.878, -3.842, 16.508], [-6.942, -6.62, 17.084], [-9.174, -8.747, 16.566], [-7.605, -0.785, 17.365], [-9.329, -3.192, 16.479], [-10.343, -6.116, 16.994], [-5.044, 0.409, 16.472], [-10.751, -0.634, 17.124], [-12.801, -4.308, 16.49], [-14.07, -7.108, 17.096], [-2.588, -0.642, 19.352], [-5.853, -1.031, 19.601], [-7.36, -4.23, 19.361], [-8.65, -7.409, 19.592], [-7.991, 1.562, 19.578], [-9.263, -1.558, 19.707], [-10.671, -4.612, 19.571], [-11.918, -7.849, 19.338], [-3.996, -3.781, 19.497], [-5.268, -6.938, 19.547], [-13.949, -5.045, 19.504], [-2.462, -2.549, 22.081], [-5.773, -3.003, 22.081], [-7.098, -6.181, 22.081], [-8.422, -9.359, 22.081], [-7.76, -0.279, 22.081], [-9.085, -3.457, 22.081], [-10.41, -6.635, 22.081], [-4.449, 0.175, 22.081], [-11.072, -0.733, 22.081], [-12.396, -3.911, 22.081], [-13.721, -7.089, 22.081], [-2.682, -0.582, 24.674], [-5.994, -1.036, 24.674], [-7.319, -4.214, 24.674], [-8.643, -7.392, 24.674], [-7.981, 1.688, 24.674], [-9.306, -1.49, 24.674], [-10.63, -4.668, 24.674], [-11.955, -7.846, 24.674], [-4.007, -3.76, 24.674], [-5.332, -6.938, 24.674], [-13.942, -5.122, 24.674]]}, "structure_relaxed_by_DFT": {"cell_angstrom": [[-7.286, 4.994, 0.0], [-7.286, -9.988, 0.0], [0.0, 0.0, 30.173]], "elements": ["V", "V", "V", "V", "V", "V", "V", "V", "V", "V", "V", "V", "C", "C", "C", "C", "C", "C", "C", "C", "C", "C", "C", "C", "V", "V", "V", "V", "V", "V", "V", "V", "V", "V", "V", "V", "V", "V", "V", "V", "V", "V", "V", "V", "V", "V", "V", "V", "C", "C", "C", "C", "C", "C", "C", "C", "C", "C", "C", "C", "V", "V", "V", "V", "V", "V", "V", "V", "V", "V", "V", "V", "V", "V", "V", "V", "V", "V", "V", "V", "V", "V", "V", "V", "C", "C", "C", "C", "C", "C", "C", "C", "C", "C", "C", "C", "V", "V", "V", "V", "V", "V", "V", "V", "V", "V", "V", "V", "Sc", "Sc", "Sc", "Sc", "Sc", "Sc", "Sc", "Sc", "Sc", "Sc", "Sc", "Sc", "Sc", "Sc", "Sc", "Sc", "Sc", "Sc", "Sc", "Sc", "Sc", "Sc", "Sc", "Sc", "Sc", "Sc", "Sc", "Sc", "Sc", "Sc", "Sc", "Sc", "Sc", "Sc", "Sc", "Sc", "Sc", "Sc", "Sc", "Sc", "Sc", "Sc", "Sc", "Sc"], "positions_angstrom": [[-10.632, -2.856, 5.5], [-3.346, 2.138, 5.5], [-3.346, -2.856, 5.5], [-14.273, -4.635, 5.5], [-6.988, 0.359, 5.5], [-6.988, -4.635, 5.5], [-4.463, -5.456, 6.363], [-11.749, -5.456, 6.363], [-4.463, -0.462, 6.363], [-8.106, -2.035, 6.362], [-8.106, -7.03, 6.362], [-8.106, 2.958, 6.362], [-6.268, -6.311, 5.989], [-6.268, 3.677, 5.989], [-6.268, -1.317, 5.989], [-9.911, -1.181, 5.989], [-9.911, -6.175, 5.989], [-2.626, -1.181, 5.989], [-7.427, -3.745, 7.144], [-7.427, -8.739, 7.144], [-7.427, 1.249, 7.144], [-11.07, -3.746, 7.144], [-3.784, 1.248, 7.144], [-3.784, -3.746, 7.144], [-9.254, -4.608, 7.074], [-1.968, 0.386, 7.074], [-9.254, 0.386, 7.074], [-12.897, -2.884, 7.074], [-5.611, 2.11, 7.074], [-5.611, -2.884, 7.074], [-10.301, -2.076, 7.968], [-10.301, -7.07, 7.968], [-3.015, -2.076, 7.968], [-6.658, -5.416, 7.967], [-13.944, -5.416, 7.967], [-6.658, -0.422, 7.967], [-7.798, -2.879, 8.883], [-7.798, -7.873, 8.883], [-7.798, 2.115, 8.883], [-11.441, -4.612, 8.883], [-4.155, 0.382, 8.883], [-4.155, -4.612, 8.883], [-8.856, -0.379, 9.702], [-8.856, -5.373, 9.702], [-1.57, -0.379, 9.702], [-5.213, -7.112, 9.702], [-5.213, 2.876, 9.702], [-5.213, -2.118, 9.702], [-7.048, -6.242, 9.756], [-7.048, 3.746, 9.756], [-7.048, -1.248, 9.756], [-10.691, -1.248, 9.756], [-10.691, -6.242, 9.756], [-3.406, -1.248, 9.756], [-8.195, -3.756, 10.659], [-8.184, -8.748, 10.653], [-8.188, 1.228, 10.65], [-11.827, -3.734, 10.661], [-4.544, 1.264, 10.655], [-4.55, -3.735, 10.648], [-13.65, -4.611, 10.684], [-6.367, 0.37, 10.703], [-6.38, -4.618, 10.7], [-10.018, -2.868, 10.702], [-10.008, -7.868, 10.702], [-2.726, -2.878, 10.687], [-11.079, -0.363, 11.534], [-11.065, -5.37, 11.538], [-3.776, -0.366, 11.515], [-7.45, -2.117, 11.53], [-7.428, -7.116, 11.544], [-7.398, 2.843, 11.508], [-12.286, -2.836, 12.418], [-4.988, 2.106, 12.436], [-5.04, -2.874, 12.4], [-8.657, -4.635, 12.423], [-1.313, 0.352, 12.413], [-8.676, 0.39, 12.425], [-6.077, -5.317, 13.347], [-13.299, -5.324, 13.294], [-6.045, -0.356, 13.314], [-9.718, -2.134, 13.324], [-9.682, -7.183, 13.381], [-2.388, -2.143, 13.246], [-11.54, -1.188, 13.288], [-11.509, -6.241, 13.29], [-4.227, -1.259, 13.22], [-7.902, -1.223, 13.282], [-7.888, -6.275, 13.3], [-7.826, 3.682, 13.221], [-12.631, -3.702, 14.244], [-5.362, 1.234, 14.29], [-5.435, -3.666, 14.264], [-9.026, -3.753, 14.252], [-8.961, -8.838, 14.265], [-9.08, 1.272, 14.268], [-10.841, -4.6, 14.223], [-3.511, 0.381, 14.124], [-3.641, -4.514, 14.222], [-7.204, -7.915, 14.237], [-7.229, 2.039, 14.228], [-7.257, -2.843, 14.188], [-8.418, -0.386, 14.987], [-8.287, -5.395, 14.992], [-0.814, -0.509, 14.931], [-11.96, -2.027, 14.992], [-4.644, 2.887, 14.996], [-4.691, -1.999, 14.922], [-2.312, -2.723, 16.272], [-5.886, -3.906, 16.473], [-6.952, -6.662, 17.033], [-9.169, -8.668, 16.51], [-7.517, -0.909, 17.29], [-9.317, -3.207, 16.435], [-10.382, -6.072, 17.017], [-4.994, 0.452, 16.445], [-10.681, -0.632, 17.044], [-12.832, -4.317, 16.405], [-14.041, -7.126, 17.011], [-2.533, -0.642, 19.163], [-5.802, -1.032, 19.51], [-7.426, -4.263, 19.249], [-8.676, -7.415, 19.525], [-8.005, 1.502, 19.44], [-9.222, -1.578, 19.628], [-10.724, -4.583, 19.543], [-11.92, -7.837, 19.238], [-4.002, -3.76, 19.371], [-5.243, -6.921, 19.406], [-13.975, -5.013, 19.394], [-2.484, -2.526, 21.978], [-5.795, -2.98, 21.978], [-7.12, -6.158, 21.978], [-8.444, -9.336, 21.978], [-7.782, -0.256, 21.978], [-9.107, -3.434, 21.978], [-10.432, -6.612, 21.978], [-4.471, 0.198, 21.978], [-11.094, -0.71, 21.978], [-12.418, -3.888, 21.978], [-13.743, -7.066, 21.978], [-2.704, -0.559, 24.57], [-6.016, -1.013, 24.57], [-7.341, -4.191, 24.57], [-8.665, -7.369, 24.57], [-8.003, 1.711, 24.57], [-9.328, -1.467, 24.57], [-10.652, -4.645, 24.57], [-11.977, -7.823, 24.57], [-4.029, -3.737, 24.57], [-5.354, -6.915, 24.57], [-13.964, -5.099, 24.57]]}, "work_of_adhesion_is_capped": "The calculated work to part is larger than the metal's own work of cohesion, so the work of adhesion is the latter. The work to part is the interface's, and a margin of under about 0.1 J/m² doesn't settle which would break first.", "notes_on_the_results": {"warnings": ["The first layer's atoms have moved sideways against one another by 0.6 Å in rms, so that layer has turned or rearranged under the rest of the film, and the results are for that structure. In PET-MAD this placing takes 3.23 J/m² to part, against a median of 3.23 for all 16."]}, "run_times": ["search of a film's placings with PET-MAD (152 atoms): 144 s on 16 vCPUs (AMD EPYC).", "r²SCAN+rVV10 relaxation of a slab, 5 runs (44 to 152 atoms): 49 to 617 s each on 16 vCPUs (AMD EPYC, Intel Xeon)."]}